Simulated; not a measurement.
{"formula": "Ti2AuN", "space_group": "P6_3/mmc", "property": "Mössbauer parameters", "of": {"nucleus": "197Au"}, "method": {"name": "r²SCAN", "program": "dft", "known_error": "Those of linear gold(I) were 11 to 38% too small, and those of square-planar gold(III) up to 1.9 mm/s off, most of all where the measured one is near zero."}, "notes": ["Spin–orbit coupling is left out, which can move the gradients at and beside Au. In our tests it moved some heavy elements' by next to nothing, and Bi's in Bi₂Se₃ by over half.", "The line was fitted to shifts from −1.47 to +2.45 mm/s, so one outside that range may be further off."], "caution": "The crystal's structure or ground state is in some doubt; see the notes after the results.", "structure": {"cell": {"a": 3.024, "c": 13.473}, "sites": [["Ti", "4f", "1/3", "2/3", 0.5837], ["Au", "2c", "1/3", "2/3", 0.25], ["N", "2a", 0, 0, 0]], "relaxed_in": "r²SCAN", "starting_structure": "a calculated one, made by putting other elements into a structure from the Materials Project or the Crystallography Open Database and relaxing it with the learned potential PET-OMat"}, "values": {"sites": {"Au": {"isomer_shift_mm_per_s": null, "quadrupole_splitting_mm_per_s": -3.92, "Vzz_1e21_V_per_m2": -37.0, "asymmetry": 0, "Vzz_axis": "along c"}}}, "ground_state": {"method": "r²SCAN", "program": "dft", "energy_above_hull_meV_per_atom": 38, "magnetic_order": "none"}, "notes_on_the_results": {"notes": ["The parameters are for atoms at rest. Velocities are for the γ ray of 77.3 keV. The splitting has the sign of eQVzz, for the ground level's tabulated quadrupole moment Q of +547 mb (Stone, IAEA, INDC(NDS)-0833, 2021).", "At Au the isomer shift comes out as +3.62 mm/s.", "By Löwdin's projections in the DFT code, Au's d orbitals hold 9.59 electrons, and dxy + dx²−y² − (dxz + dyz)/2 − dz² is +0.08, with z along the axis of Vzz. These counts move charge from anions to cations, so they compare only between sites with like neighbours, and to about 0.03 electron. A positive imbalance makes Vzz more positive, but uneven p orbitals, which aren't counted, often outweigh it.", "The isomer shift is against a source in Pt, from the density at the nucleus by a straight line that is fitted to the measured shifts of 12 sites. It misses those by nearly a fifth of their range, so the shift isn't given as a value.", "The remaining notes are on the crystal's structure and ground state.", "The crystal lies 38 meV per atom above another structure of this formula, one from Alexandria in space group Cmcm."]}, "run_times": {"this_property": ["r²SCAN single point with electric field gradients (8 atoms, 4,374 k-points): 70 s on 4 vCPUs (Intel Xeon).", "r²SCAN single point with electric field gradients on a coarser k-mesh as a check (8 atoms, 2,205 k-points): 29 s on 4 vCPUs (Intel Xeon).", "r²SCAN single point (8 atoms, 1,024 k-points): 29 s on 4 vCPUs (Intel Xeon).", "Together these used 8.5 vCPU-minutes."]}}